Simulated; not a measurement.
{"formula": "K8Sb2Te", "space_group": "Immm", "property": "orbital make-up of the electronic states", "method": {"name": "r²SCAN+rVV10, with Löwdin's projections of the states", "program": "our DFT code", "known_error": "In our tests on 61 crystals, our DFT code and VASP agreed within 0.05 eV on a centre and 1 point on a share nine times in ten, but another choice of orbitals often changes a share by 10 to 60% of itself, and typically moves a centre by 0.1 eV, or by 0.3 for an early metal's d and 0.7 for a metal's p."}, "notes": ["Our DFT code projects the states on free atoms' orbitals, made orthogonal by Löwdin's method, and our own script averages over energy, so counts and shares are approximate.", "A shell's centre is the mean energy of the middle 80% of its filled states, over all its element's atoms, and its marks are the means around their 10% and 90% points. Its count includes its share of the bonds, so a formally empty shell has one too.", "Energies are from the valence-band top, and states are counted down to −17 eV. A shell may have gaps between its marks, so its centre is a mean and needn't be a level. Weight in a distant band can pull a mark far out, and the centre too.", "The shares of the highest filled and the lowest empty state are means over any states that are degenerate with them. Those within 0.3 eV can differ, since a flatter band nearby can outweigh that state.", "These states are calculated without spin–orbit coupling, which would split Sb 5p and Te 5p.", "The remaining notes are on the crystal's structure and ground state.", "Without spin–orbit coupling, a narrow gap in r²SCAN+rVV10 of a compound of Sb, Te, Hg or Tl can be too wide as well as too narrow."], "caution": "Some of these results are doubtful; see the notes after them.", "values": {"filled_shells": {"K 3p": {"electrons_per_atom": 6.0, "centre_eV": -14.9, "lower_mark_eV": -15.5, "upper_mark_eV": -14.5}, "Sb 5s": {"electrons_per_atom": 1.8, "centre_eV": -7.27, "lower_mark_eV": -7.3, "upper_mark_eV": -7.2}, "Sb 5p": {"electrons_per_atom": 4.8, "centre_eV": -0.38, "lower_mark_eV": -0.9, "upper_mark_eV": -0.1}, "Te 5s": {"electrons_per_atom": 1.8, "centre_eV": -10.39, "lower_mark_eV": -10.4, "upper_mark_eV": -10.4}, "Te 5p": {"electrons_per_atom": 5.3, "centre_eV": -2.03, "lower_mark_eV": -2.2, "upper_mark_eV": -1.6}}, "shares_within_0.3_eV_of_the_valence_band_top_percent": {"Sb 5p": 89, "Te 5p": 1, "the rest": 10}, "shares_within_0.3_eV_of_the_conduction_band_bottom_percent": {"Sb 5s": 15, "Sb 5p": 9, "Te 5s": 7, "Te 5p": 1, "the rest": 68}, "shares_of_the_highest_filled_state_percent": {"Sb 5p": 94, "the rest": 6}, "shares_of_the_lowest_empty_state_percent": {"Sb 5s": 17, "Te 5s": 7, "Sb 5p": 2, "the rest": 73}}, "structure": {"cell": {"a": 5.873, "b": 8.299, "c": 17.674}, "sites": [["K", "4g", 0, 0.2794, 0], ["K", "4i", 0, 0, 0.1819], ["K", "8l", 0, 0.2346, 0.3466], ["Sb", "4j", 0.5, 0, 0.3204], ["Te", "2b", 0, 0.5, 0.5]], "relaxed_in": "r²SCAN+rVV10", "starting_structure": "a calculated one from the Alexandria database"}, "ground_state": {"method": "r²SCAN+rVV10", "program": "our DFT code", "energy_above_hull_meV_per_atom": 2, "magnetic_order": "none"}, "notes_on_the_results": {"notes": ["The highest energy at which K 3p holds most of the states is −14.46 eV, and the next band begins 4.05 eV above that.", "The rest of the states lies in shells that aren't named, such as most elements' outer s, or in no orbital, as between the atoms. At the conduction-band bottom it is so large that the named shells are a poor description. Most metals' empty p shells aren't projected on, so their neighbours' counts and shares take in part of that weight."]}, "run_times": {"this_property": ["Our DFT code, r²SCAN+rVV10 single point with density of states (11 atoms, 5×5×5 k-mesh, 10×10×10 k-mesh for the density of states): 80 s on 16 vCPUs (Intel Xeon)."]}}